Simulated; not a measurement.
{"formula": "Ba2LaAsO6", "space_group": "Fm-3m", "property": "elastic stiffness", "method": {"name": "r²SCAN, from the stresses under strains of about 1% with the atoms relaxed, at 0 K", "program": "dft", "known_error": "In our tests of r²SCAN on semiconductors and insulators without moments, the bulk modulus was typically 6% from the measured one (167 crystals), and the shear modulus 4%, mostly too high (57)."}, "notes": ["The constants are the independent ones, in Voigt's notation.", "The first three moduli are a polycrystal's, as Hill's means of Reuss's and Voigt's bounds, and they give the sound speeds and the Debye temperature. The hydrostatic bulk modulus is a single crystal's, in the limit of zero pressure. The minimum conductivity is Cahill's estimate of what vibrations alone would carry in the same solid fully disordered, at high temperature, and isn't the crystal's.", "An elastically stable crystal can still have unstable vibrations.", "The remaining notes are on the crystal's structure and ground state.", "The gap in r²SCAN is typically 20 to 30% too narrow, by our tests."], "structure": {"cell": {"a": 8.411}, "sites": [["Ba", "8c", 0.25, 0.25, 0.25], ["La", "4a", 0, 0, 0], ["As", "4b", 0.5, 0.5, 0.5], ["O", "24e", 0.2793, 0, 0]], "relaxed_in": "r²SCAN", "starting_structure": "a calculated one from the Alexandria database"}, "values": {"bulk_modulus_GPa": 140, "shear_modulus_GPa": 65.1, "young_modulus_GPa": 169, "poisson_ratio": 0.3, "elastically_stable": true, "elastic_constants_GPa": {"C11": 260, "C12": 79.6, "C44": 52.1}, "density_g_per_cm3": 6.52, "hydrostatic_bulk_modulus_GPa": 140, "bulk_modulus_bounds_GPa": [140, 140], "shear_modulus_bounds_GPa": [62.8, 67.4], "universal_anisotropy_index": 0.37, "bulk_over_shear_modulus": 2.15, "young_moduli_along_x_y_z_GPa": [223, 223, 223], "linear_compressibilities_along_x_y_z_per_TPa": [2.38, 2.38, 2.38], "longitudinal_sound_speed_km_per_s": 5.89, "transverse_sound_speed_km_per_s": 3.16, "mean_sound_speed_km_per_s": 3.53, "debye_temperature_K": 427, "minimum_lattice_thermal_conductivity_W_per_m_K": 1.1}, "ground_state": {"method": "r²SCAN", "program": "dft", "energy_above_hull_meV_per_atom": 78, "magnetic_order": "none"}, "run_times": {"this_property": ["r²SCAN relaxation in a fixed cell for the elastic constants, 3 runs (10 atoms, 5×5×5 k-mesh): from 6 s (1 step) to 15 s (4 steps) on 4 vCPUs (AMD EPYC), summing to 36 s."]}}